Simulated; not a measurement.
{"formula": "Cu2HgSiS4", "space_group": "Pmn2_1", "property": "point defect", "of": {"defect": "N on S's site", "site": ["S", "2a", 0, 0.3576, 0.0893]}, "method": {"name": "r²SCAN supercell at one k-point, searched from several starting structures in PBEsol, corrected for its size, and set against HSE06's band edges", "program": "VASP 6.6.1, with our DFT code for the band edges and the permittivity, and pydefect 0.10.1 for the correction", "known_error": "Twenty-four acceptors' levels were 0.26 eV from measured ones on average, and mostly too deep, and localised holes were up to 0.8 eV too deep; formation energies were 0.5 eV off for Schottky and Frenkel pairs, nearly all in halides, and a like calculation of neutral oxygen vacancies was 0.8 eV off."}, "notes": ["N₂ is taken as no richer than at 1000 K and 1 bar, and all else is at 0 K.", "Only the nearest neighbours are listed, so longer bonds may be left out.", "The remaining notes are on the crystal's structure and ground state.", "r²SCAN puts Cu's and Ag's filled d levels too high, so such a compound's gap is typically 0.6 to 1.1 eV too narrow, and can close."], "caution": "Some of these results are doubtful; see the notes after them.", "values": {"host_band_gap_eV": 1.64, "stable_charges": [0, -1], "further_charges_may_be_stable": true, "transition_levels": [{"charges": "0/-1", "above_valence_band_eV": 0.52, "below_conduction_band_eV": 1.12, "kind": "hole localised at the defect"}], "formation_energy_with_fermi_level_at_valence_band_top_eV": {"0": 2.8, "-1": 3.32}, "formation_energy_with_fermi_level_in_mid_gap_eV": 2.5, "growth_for_these_energies": {"favours_the_defect": "most", "chemical_potentials_from_elements_at_0_K_eV": {"N": -1.22, "S": -0.48}, "in_equilibrium_with": ["elemental Hg", "solid HgS from the Materials Project", "solid Cu₃SiS₄ from Alexandria", "solid Si₃N₄ from the Materials Project"]}, "unpaired_electrons": {"0": 1, "-1": 0}, "capture_of_a_carrier": {"charge_before": 0, "captures": "electron", "zero_phonon_line_eV": 1.12, "relaxation_energy_eV": 0.21, "mean_phonon_energy_meV": 37, "huang_rhys_factor": null, "classical_barrier_to_nonradiative_capture_eV": 0.98, "emission_peak_if_radiative_eV": 0.91, "emission_width_at_300_K_eV": 0.27}}, "structure": {"cell": {"a": 7.609, "b": 6.447, "c": 6.266}, "sites": [["Cu", "4b", 0.2489, 0.1734, 0], ["Hg", "2a", 0, 0.3478, 0.4948], ["Si", "2a", 0, 0.6813, 0.0055], ["S", "2a", 0, 0.3576, 0.0893], ["S", "2a", 0, 0.7116, 0.6647], ["S", "4b", 0.2228, 0.8407, 0.1362]], "relaxed_in": "r²SCAN", "starting_structure": "a calculated one from the Materials Project"}, "ground_state": {"method": "r²SCAN", "program": "our DFT code", "energy_above_hull_meV_per_atom": 0, "magnetic_order": "none"}, "notes_on_the_results": {"notes": ["Charges from +1 to −1 were calculated, in a supercell of 64 atoms whose images lie 11.8 Å apart. There, at one mean-value k-point, away from Γ, VASP relaxed eight defect structures with PBEsol, and then, with r²SCAN, the best at each charge that the defect held. A relaxation stops, often at its first step in the second functional, once it is predicted to gain under 4 meV more in the first or 8 meV in the second, and that gain is counted. One that runs out of steps may have up to 50 meV left. The size correction (after Kumagai and Oba) uses a static permittivity of 10.2 to 15.0 by axis. Of three sites it is on the one that is lowest at a charge of −1, by 0.01 and 0.03 eV in PBEsol. Its other charges were started only there, and on another site its levels may differ.", "Aligned by the mean electrostatic potential, HSE06's valence-band top lies 0.72 eV below r²SCAN's, and its conduction-band bottom 0.17 eV above r²SCAN's, whose gap is 0.75 eV with the supercell's settings. These values leave out spin–orbit coupling, which hardly changes the ground state's gap. Unless it is said below, a deep level stays put while those edges move, so its depth changes by that edge's shift.", "At the level (0/−1) the hole is localised on a pair of Cu that were 3.14 Å apart. Its energy is taken from the orbital that it empties, in the distorted cell with that orbital filled, since r²SCAN would spread it out, and moves with the valence-band top from r²SCAN to HSE06. It isn't known whether the defect can turn positive, since no starting structure put a second hole into the first one's distortion.", "At a charge of −1, it has 1 Si at 1.69 Å, 2 Cu at 1.99 Å and 1 Hg at 2.21 Å, where S had 1 Si at 2.15 Å, 2 Cu at 2.30 Å and 1 Hg at 2.54 Å. At a charge of 0 the defect has the localised hole. It is shared by two Cu, which close from 3.14 to 2.77 Å and hold 33% of its orbital each.", "At a charge of 0 the defect can capture an electron from the conduction-band bottom, which frees 1.12 eV. The atoms then move, by 4.6 amu^½ Å in mass-weighted distance, and give 0.21 eV to phonons, so the emission peaks at 0.91 eV. Of that relaxation, 0.08 eV is the correction for the cell's size, mostly for the ions' polarisation beyond it. The motion and its forces are only those within the cell. By the forces that set off that motion, the phonons' mean energy is 37 meV, and so the Huang–Rhys factor is 5.7. That makes the band 0.21 eV wide at half its height in the cold, and 0.27 eV at 300 K. The two states' parabolas cross 0.98 eV up, which is the classical barrier to capture without light. Any error in HSE06's gap passes into these energies. Stiff modes rule the phonons' mean energy, and far softer ones the atoms' motion, so that Huang–Rhys factor can't be trusted. In our tests in GaN, this method's emission peaks were 0.15 to 0.9 eV too low."]}, "run_times": {"this_property": ["Our DFT code, r²SCAN single point (16 atoms, 36 k-points): 13 s on 4 vCPUs (AMD EPYC).", "Our DFT code, HSE06 single point with band energies (16 atoms, 54 k-points, bands at 2 k-points): 2.4 min on 16 vCPUs (AMD EPYC).", "Our DFT code, r²SCAN single point with band energies (16 atoms, 64 k-points, bands at 4 k-points): 13 s on 4 vCPUs (AMD EPYC).", "Our DFT code, r²SCAN DFPT Γ-point phonons, permittivity and Born charges with their ground state (16 atoms, 120 k-points, 504-point k-mesh for the density and further k-points of its own for the field's response): 3.1 min on 16 vCPUs (AMD EPYC).", "pydefect, finite-size charge corrections, 11 runs: 2 s each on 4 vCPUs (Intel Xeon), summing to 22 s.", "Its runs, timed or not, include those on the perfect crystal, and any on an element, but not those behind its hull of competing phases."]}}